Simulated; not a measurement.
{"formula": "TaC", "space_group": "Fm-3m", "property": "the elastic constants, and the bulk, shear and Young's moduli, in a hybrid", "method": {"name": "small strains in a hybrid, starting from the crystal as relaxed in r²SCAN0", "program": "dft", "run_in": "r²SCAN0", "as_run": ["The DFT code strained the relaxed crystal in r²SCAN0. Its stresses are corrected for a coarse k-mesh by runs of r²SCAN. r²SCAN has next to no gap there, so that correction is rough. With unscreened exchange a metal's shear constants may be further off."], "in_general": "The crystal is strained slightly along each independent direction, in the hybrid that relaxed it and its own magnetic order. Each cell's atoms are relaxed on a coarse k-mesh, and r²SCAN's change of stress on a fine one corrects for that, except in a magnetic or correlated insulator, or where a strain nearly closes r²SCAN's gap. The moduli are Hill's means at 0 K. The DFT code relaxes the crystal and each strained cell's atoms, and gives the stresses. Our own scripts combine them and fit the constants."}, "caution": "Some of these results are doubtful; see the notes after them.", "values": {"bulk_modulus_in_GPa": 363, "shear_modulus_in_GPa": 254, "Young's_modulus_in_GPa": 617}, "structure": {"cell": {"a": 4.443}, "sites": [["Ta", "4a", 0, 0, 0], ["C", "4b", 0.5, 0.5, 0.5]], "relaxed_in": "r²SCAN0", "starting_structure": "a measured one from the Crystallography Open Database"}, "notes_on_the_results": {"notes": ["The DFT code strained the relaxed crystal in r²SCAN0. Its stresses are corrected for a coarse k-mesh by runs of r²SCAN. r²SCAN has next to no gap there, so that correction is rough. With unscreened exchange a metal's shear constants may be further off.", "Elastic constants in GPa (atoms relaxed under strains of about 2%): C₁₁ = 827, C₁₂ = 131, C₄₄ = 205.", "A polycrystal, by Hill's mean: bulk modulus 363 GPa, shear modulus 254 GPa, Young's modulus 617 GPa, Poisson's ratio 0.22.", "With 2,744 k-points on the coarse mesh in place of 2,000, the bulk and shear moduli are 362 and 241 GPa, and single strains' stiffnesses move by up to 12%.", "Held at the hybrid's lattice and not its own, and with its atoms relaxed, r²SCAN gives a bulk modulus of 360 GPa and a shear modulus of 240 GPa."], "on_the_method": {"caveats": ["With 2,744 k-points on the coarse mesh in place of 2,000, the bulk and shear moduli are 362 and 241 GPa, and single strains' stiffnesses move by up to 12%."]}}, "run_times": {"this_calculation": ["r²SCAN relaxation in a fixed cell for the elastic constants (2 atoms, 26×26×26 k-mesh, 1 step): 4 s on 4 vCPUs (AMD EPYC).", "r²SCAN relaxation in a fixed cell for the elastic constants, 2 runs (2 atoms, 26×26×26 k-mesh, 1 step): 10 s each on 16 vCPUs (Intel Xeon).", "r²SCAN0 relaxation in a fixed cell for the elastic constants, 2 runs (2 atoms, 2,000 k-points, 1 step): 2.0 min each on 16 vCPUs (Intel Xeon).", "r²SCAN single point for the elastic constants, 6 runs (2 atoms): from 2 s (2,000 k-points) to 25 s (26×26×26 k-mesh) on 4 vCPUs, summing to 43 s.", "r²SCAN0 single point for the elastic constants, 2 runs (2 atoms, 14×14×14 k-mesh): 77 to 92 s each on 16 vCPUs.", "Together these used 1.9 vCPU-hours."]}}